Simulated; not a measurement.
{"formula": "KTlCu2Cl4", "space_group": "I222", "property": "refractive index and optical absorption", "method": {"name": "r²SCAN+rVV10 by independent particles, moved to HSE06's gap, without excitons, local fields, phonons or spin–orbit coupling", "program": "dft", "known_error": "In our tests on 54 crystals with direct gaps over 1.2 eV, it missed the refractive index measured below the gap by 3% on average, while Abbe numbers were about a quarter too high, and absorption near the edge was often only half the measured."}, "notes": ["If p, d or f levels of Tl form a band edge, spin–orbit coupling mixes them, which can brighten a weak or forbidden transition, though not one that parity forbids.", "The onsets share the error of HSE06's gap. In our tests on ten halides of Tl or Pb, HSE06 without spin–orbit coupling missed the measured gap by 0.3 eV on average, either way.", "In our tests on five halides of Tl or Pb, HSE06's gap with the coupling was 0.4 to 1.0 eV narrower than the measured one.", "Coordinates of k are in the reciprocal axes of the conventional cell.", "The remaining notes are on the crystal's structure and ground state.", "r²SCAN binds monovalent Cu in halides too weakly against divalent Cu and the metal, by 0.3 to 0.5 eV for each Cu atom in our tests against measurement. So it makes the real CuCl, CuBr and CuI unstable, and halides with less Cu too stable.", "r²SCAN+rVV10 puts Cu's and Ag's filled d levels too high, so such a compound's gap is typically 1 to 2 eV too narrow, and can close.", "With spin–orbit coupling a gap in r²SCAN+rVV10 is usually too narrow, so it needn't be nearer the real one than the gap without."], "caution": "Some of these results are doubtful; see the notes after them.", "values": {"refractive_index_at_long_wavelengths": 1.91, "electronic_permittivity": 3.66, "refractive_index_at_589_nm": 1.97, "refractive_index_at_589_nm_by_polarisation": {"along a": 1.96, "along b": 1.97, "along c": 1.98}, "birefringence_at_long_wavelengths": 0.012, "birefringence_at_589_nm": 0.015, "abbe_number": 21, "onset_of_direct_absorption_at_1_per_μm_eV": 4.18, "onset_above_band_gap_eV": 0.25, "onset_of_direct_absorption_at_10_per_μm_eV": 4.24, "direct_absorption_at_589_nm_per_μm": 0, "efficiency_of_an_ideal_solar_cell_0.5_μm_thick_by_direct_absorption_percent": 0.0}, "structure": {"cell": {"a": 7.388, "b": 7.381, "c": 7.439}, "sites": [["K", "2a", 0, 0, 0], ["Tl", "2c", 0, 0, 0.5], ["Cu", "4j", 0, 0.5, 0.3171], ["Cl", "8k", 0.204, 0.3021, 0.7252]], "relaxed_in": "r²SCAN+rVV10", "starting_structure": "a calculated one from the Alexandria database"}, "ground_state": {"method": "r²SCAN+rVV10", "program": "dft", "energy_above_hull_meV_per_atom": 37, "magnetic_order": "none"}, "notes_on_the_results": {"notes": ["Every transition is moved up by 1.04 eV, which makes the least direct gap 4.17 eV, as in HSE06. The band gap in HSE06 is 3.92 eV, and without phonons nothing is absorbed between the two.", "The transition across r²SCAN+rVV10's least direct gap, at the zone-boundary point k = (0, 0, 1), is forbidden or nearly so: its Kane energy 2|p|²/m is under 0.01 eV. The first transition at that point whose mean Kane energy is 1 eV or more lies 0.49 eV higher. But absorption is strong just above that gap, so the transition across the least direct gap doesn't describe the edge.", "The polarisations' onsets lie close together: their spread, from where one reaches 1 per μm to where all do, is 0.07 eV.", "Up to 11 eV, the mean ε₂, smoothed by 0.1 eV, has 5 peaks, of which the lowest in energy and the most prominent are 2.8 at 4.4 eV, 3.3 at 6.3 eV, 4.9 at 7.2 eV and 4.9 at 8.2 eV.", "Spin–orbit coupling, which is left out, narrows the least direct gap by 0.77 eV, and may move the onsets by as much."]}, "run_times": {"this_property": ["HSE06 single point with band energies (8 atoms, 45 k-points, bands at 7 k-points): 16 s on 16 vCPUs (Intel Xeon).", "r²SCAN+rVV10 single point with independent-particle optics (8 atoms, 108 k-points, 82 bands, k·p interpolation between the k-points): 61 s on 4 vCPUs (Intel Xeon).", "r²SCAN+rVV10 single point with independent-particle optics (8 atoms, 108 k-points, 1 k-point for the optics, 17 empty bands): 34 s on 4 vCPUs (Intel Xeon).", "Together these used 11 vCPU-minutes."]}}